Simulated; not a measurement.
{"formula": "MoSe2", "space_group": "P6_3/mmc", "property": "a dopant's or impurity's charge states, levels and formation energy", "of": {"defect": "Mg on Mo's site"}, "series": ["Guests on Mo's site in MoSe2 (P6_3/mmc)", "Mg on Mo's site in different crystals"], "results": {"r²SCAN+rVV10": {"method": {"name": "r²SCAN+rVV10 supercell at one k-point, searched from several starting structures in PBEsol, corrected for its size, and set against HSE06's band edges, with the energies of the states that are stable or nearly so from a larger supercell of 114 atoms at four k-points", "program": "VASP 6.6.1 for the supercells and the alignment of the band edges, and our DFT code for the host's permittivities, gap in HSE06 and competing phases, with our own scripts for the search, the relaxations and the size correction", "known_error": "As it's run here, against 16 measured levels of s and p elements on a site (12 in Si or Ge), this method was 0.09 eV off on average, or 7% of the gap (34% at worst), where guessing mid-gap is 31% off. That passed our mark. It gave no value for 2 more. The tests of the method as it's run here weren't blind: the calculation, and our rules for which values count, were refined after results on those cases had been seen, though nothing was fitted to them. Formation energies were checked only for 8 interstitial 3d metals in Si, and were 0.43 eV (16%) from measured ones on average, and mostly too low.", "formation_energies": "They are VASP's, all raised by 0.03 eV, which is our DFT code's difference from it on single points at a charge of −1, each with its own elements. That is because VASP's PAW files here are lighter."}, "values": {"host_band_gap_in_HSE06_eV": 1.39, "stable_charges": [0, -1, -2], "further_charges_may_be_stable": true, "transition_levels": [{"charges": "0/-1", "above_valence_band_eV": 0.34, "below_conduction_band_eV": 1.06}, {"charges": "-1/-2", "above_valence_band_eV": 0.9, "below_conduction_band_eV": 0.49}], "formation_energy_with_fermi_level_at_valence_band_top_eV": {"+2": 4.33, "+1": 3.83, "0": 3.54, "-1": 3.88, "-2": 4.78}, "formation_energy_with_fermi_level_in_mid_gap_eV": 3.18, "growth_for_these_energies": {"favours_the_defect": "most", "chemical_potentials_from_elements_at_0_K_eV": {"Mg": -2.88, "Mo": -2.13}, "in_equilibrium_with": ["solid MgSe₂ from the Materials Project"]}, "capture_of_a_carrier": {"check_of_the_relaxation_energy": {"method": "r²SCAN+rVV10 in VASP, on its own structures, corrected for each cell's size", "in_the_first_supercell_at_one_k_point_eV": 0.06, "in_114_atoms_with_four_k_points_eV": 0.04}, "charge_before": -2, "captures": "hole", "zero_phonon_line_eV": 0.9, "relaxation_energy_eV": 0.06, "mean_phonon_energy_meV": null, "huang_rhys_factor": null, "classical_barrier_to_nonradiative_capture_eV": null, "emission_peak_if_radiative_eV": 0.85, "emission_width_at_300_K_eV": 0.13}}, "bader_charges": {"method": "Bader's partition of r²SCAN+rVV10's density in our DFT code, on VASP's structures and spins, in units of e. They are usually much smaller than formal charges.", "by_the_cell's_charge": {"0": {"guest": 1.67, "atom_that_it_replaces": 1.07, "nearest_neighbours": [{"element": "Se", "count": 6, "mean_charge": -0.7, "in_the_perfect_crystal": -0.53}]}, "−1": {"guest": 1.67, "atom_that_it_replaces": 1.07, "nearest_neighbours": [{"element": "Se", "count": 6, "mean_charge": -0.74, "in_the_perfect_crystal": -0.53}]}, "−2": {"guest": 1.67, "atom_that_it_replaces": 1.07, "nearest_neighbours": [{"element": "Se", "count": 6, "mean_charge": -0.77, "in_the_perfect_crystal": -0.53}]}, "−3": {"guest": 1.67, "atom_that_it_replaces": 1.07, "nearest_neighbours": [{"element": "Se", "count": 6, "mean_charge": -0.8, "in_the_perfect_crystal": -0.53}]}}}, "second_code": {"method": "Our DFT code repeated the stable states in r²SCAN+rVV10 as single points on VASP's structures and spins, with its own PAW files and its own energies of the elements. It then searched each for a lower electronic state, with the spin free and the atoms held. The structures, the band edges, any change in a larger supercell and any hydrogen-like estimate are taken from the first calculation, so those aren't checked.", "levels_above_valence_band": {"(0/−1)": {"VASP_eV": 0.34, "dft_eV": 0.34, "difference_as_percent_of_the_gap": 0.1}, "(−1/−2)": {"VASP_eV": 0.9, "dft_eV": 0.91, "difference_as_percent_of_the_gap": 0.6}}, "formation_energy_from_the_elements_in_mid_gap": {"VASP_eV": 2.4, "dft_eV": 2.43, "difference_as_percent": 1.4}, "search_by_charge": {"0": "It found no state more than 0.05 eV lower.", "−1": "It found no state more than 0.05 eV lower.", "−2": "It found no state more than 0.05 eV lower.", "−3": "It found no state more than 0.05 eV lower."}}}, "HSE06": {"method": {"name": "HSE06 supercell at one k-point, with the atoms relaxed from where r²SCAN+rVV10 left them after a search in PBEsol, and corrected for its size, with r²SCAN+rVV10's changes of energy in a larger supercell of 114 atoms at four k-points", "program": "Our DFT code, after the semilocal runs in VASP 6.6.1, with our own scripts for the search, the relaxations and the size correction", "known_error": "As it's run here, against 18 measured levels of s and p elements on a site (13 in Si or Ge), this method was 0.08 eV off on average, or 9% of the gap (36% at worst), and mostly too high, where guessing mid-gap is 32% off. That passed our mark. The tests of the method as it's run here weren't blind: the calculation, and our rules for which values count, were refined after results on those cases had been seen, though nothing was fitted to them."}, "values": {"host_band_gap_eV": 1.41, "stable_charges": [0, -1, -2], "further_charges_may_be_stable": true, "transition_levels": [{"charges": "0/-1", "above_valence_band_eV": 0.23, "below_conduction_band_eV": 1.19}, {"charges": "-1/-2", "above_valence_band_eV": 0.84, "below_conduction_band_eV": 0.57}], "capture_of_a_carrier": {"check_of_the_relaxation_energy": {"method": "r²SCAN+rVV10 in VASP, on its own structures, corrected for each cell's size", "in_the_first_supercell_at_one_k_point_eV": 0.06, "in_114_atoms_with_four_k_points_eV": 0.04}, "charge_before": -2, "captures": "hole", "zero_phonon_line_eV": 0.84, "relaxation_energy_eV": 0.05, "mean_phonon_energy_meV": null, "huang_rhys_factor": null, "classical_barrier_to_nonradiative_capture_eV": null, "emission_peak_if_radiative_eV": 0.79, "emission_width_at_300_K_eV": 0.12}}}, "DD-RSH-CAM": {"method": {"name": "DD-RSH-CAM supercell at one k-point, with the atoms relaxed from where r²SCAN+rVV10 left them after a search in PBEsol, and corrected for its size, with r²SCAN+rVV10's changes of energy in a larger supercell of 114 atoms at four k-points", "program": "Our DFT code, after the semilocal runs in VASP 6.6.1, with our own scripts for the search, the relaxations and the size correction", "known_error": "As it's run here, against 16 measured levels of s and p elements on a site (13 in Si or Ge), this method was 0.10 eV off on average, or 10% of the gap (42% at worst), and mostly too high, where guessing mid-gap is 31% off. That passed our mark. It gave no value for 2 more. The tests of the method as it's run here weren't blind: the calculation, and our rules for which values count, were refined after results on those cases had been seen, though nothing was fitted to them."}, "values": {"host_band_gap_eV": 1.38, "stable_charges": [0, -1, -2], "further_charges_may_be_stable": true, "transition_levels": [{"charges": "0/-1", "above_valence_band_eV": 0.23, "below_conduction_band_eV": 1.15}, {"charges": "-1/-2", "above_valence_band_eV": 0.85, "below_conduction_band_eV": 0.53}], "capture_of_a_carrier": {"check_of_the_relaxation_energy": {"method": "r²SCAN+rVV10 in VASP, on its own structures, corrected for each cell's size", "in_the_first_supercell_at_one_k_point_eV": 0.06, "in_114_atoms_with_four_k_points_eV": 0.04}, "charge_before": -2, "captures": "hole", "zero_phonon_line_eV": 0.85, "relaxation_energy_eV": 0.05, "mean_phonon_energy_meV": null, "huang_rhys_factor": null, "classical_barrier_to_nonradiative_capture_eV": null, "emission_peak_if_radiative_eV": 0.8, "emission_width_at_300_K_eV": 0.12}}}}, "agreement": "The functionals r²SCAN+rVV10, HSE06 and DD-RSH-CAM agree that this defect can turn negative (an acceptor level), and that it is stable at a charge of 0, −1 and −2. A level counts here however deep it is, and needn't dope the crystal. Further charges may be stable in each. Of the levels that can be compared, (0/−1) differs most: r²SCAN+rVV10, HSE06 and DD-RSH-CAM put it 24%, 16% and 17% of the way up their gaps, and differ by 8% of the gap. These results aren't independent: the hybrids start from r²SCAN+rVV10's structures and spins, or from each other's, and try no other charge, and r²SCAN+rVV10 takes HSE06's band edges.", "formation_energy_from_the_elements_in_mid_gap": {"about": "The guest comes from its element at 0 K, and any atom that it replaces returns to its own, so no compound limits their chemical potentials. The Fermi level is in the middle of HSE06's gap, and each method has its own lowest charge there. The elements have r²SCAN's structures and magnetic orders in each method, but for weak moments and moves worth under 0.05 eV, and any change that r²SCAN found in a larger supercell is added in each. Unless it's noted otherwise, the r²SCAN and rev-vdW-DF2 values are VASP's, shifted by our DFT code's difference from it on single points in r²SCAN. The HSE06 value comes from the same code and supercells as its levels, with no dispersion forces. The rev-vdW-DF2 value comes from single points in VASP on r²SCAN's structures and spins, at each charge within 0.5 eV of the lowest in r²SCAN. HSE06's and rev-vdW-DF2's formation energies haven't been checked against measurements. HSE06's value rests on elemental Mo, and a hybrid is poorly suited to a metal with partly filled d bands.", "r²SCAN+rVV10": {"program": "VASP, shifted towards our DFT code", "charge": -1, "energy_eV": 2.43}, "HSE06": {"program": "our DFT code", "charge": -1, "energy_eV": 2.63, "by_charge_with_fermi_level_at_valence_band_top_eV": {"0": 3.11, "−1": 3.34, "−2": 4.18}}, "rev-vdW-DF2": {"program": "VASP, shifted towards our DFT code", "charge": -1, "energy_eV": 2.54}, "agreement": {"on_the_sign": "they agree", "spread_eV": 0.2, "spread_as_percent_of_the_mean_size": 8}}, "explaining_quantities": {"about": "These are for the first supercell, and the charges that came out stable, except those whose energy is only an estimate. Each functional relaxes from the last one's structure, and stops once it's predicted to gain under 8 meV more (16 in r²SCAN, after its first step), so distances may be a few hundredths of an Å off its own minimum, or still the last one's. One k-point can split bonds that should be equal, by as much as 6% for a soft centre in a narrow gap, and so a splitting of that size doesn't show a real distortion. A guest's move off its site may be false too. Orbitals are Kohn–Sham ones at the supercell's one k-point, which misses the band edges, and count from that functional's own valence-band top with no correction for the cell's charge, so they aren't transition levels. The nearest atoms needn't all be bonded.", "host_band_edges_on_r²SCAN+rVV10's_structure_with_the_mean_potentials_aligned": {"r²SCAN+rVV10": {"valence_band_top_eV": 0.0, "conduction_band_bottom_eV": 0.98}, "HSE06": {"valence_band_top_eV": -0.24, "conduction_band_bottom_eV": 1.15}}, "host_static_permittivity_in_r²SCAN_principal_values": [6.8, 16.4, 16.4], "r²SCAN+rVV10": {"moments_and_shares": "within VASP's atomic spheres", "nearest_atoms_of_the_replaced_atom_Å": {"Se": [2.52, 2.52, 2.53, 2.53, 2.53, 2.53]}, "by_charge": {"0": {"nearest_atoms_Å": {"Se": [2.61, 2.61, 2.62, 2.62, 2.62, 2.63]}, "guest_off_its_site_Å": 0.01, "largest_move_of_a_host_atom_Å": 0.11, "the_cell's_moment_μB": 2, "moment_on_the_guest_μB": 0.0, "highest_filled_orbital": {"eV": -0.21, "percent_on_the_guest": 0}, "lowest_empty_orbital": {"eV": 0.05, "percent_on_the_guest": 1}}, "-1": {"no_atom_moved_in_this_functional": true, "nearest_atoms_Å": {"Se": [2.62, 2.62, 2.62, 2.62, 2.62, 2.63]}, "guest_off_its_site_Å": 0.03, "largest_move_of_a_host_atom_Å": 0.12, "the_cell's_moment_μB": 3, "moment_on_the_guest_μB": 0.01, "highest_filled_orbital": {"eV": 0.17, "percent_on_the_guest": 0}, "lowest_empty_orbital": {"eV": 0.5, "percent_on_the_guest": 0}}, "-2": {"no_atom_moved_in_this_functional": true, "nearest_atoms_Å": {"Se": [2.61, 2.61, 2.62, 2.62, 2.62, 2.62]}, "guest_off_its_site_Å": 0.05, "largest_move_of_a_host_atom_Å": 0.12, "the_cell's_moment_μB": 2, "moment_on_the_guest_μB": 0.0, "highest_filled_orbital": {"eV": 0.51, "percent_on_the_guest": 0}, "lowest_empty_orbital": {"eV": 0.91, "percent_on_the_guest": 0}}, "-3": {"is_settled": false, "nearest_atoms_Å": {"Se": [2.59, 2.59, 2.6, 2.6, 2.6, 2.61]}, "guest_off_its_site_Å": 0.04, "largest_move_of_a_host_atom_Å": 0.12, "the_cell's_moment_μB": 1, "moment_on_the_guest_μB": 0.0, "highest_filled_orbital": {"eV": 0.84, "percent_on_the_guest": 0}, "lowest_empty_orbital": {"eV": 1.11, "percent_on_the_guest": 0}}}}, "HSE06": {"moments_and_shares": "Hirshfeld's and Voronoi's, in our DFT code", "nearest_atoms_of_the_replaced_atom_Å": {"Se": [2.51, 2.51, 2.51, 2.51, 2.52, 2.52]}, "by_charge": {"0": {"nearest_atoms_Å": {"Se": [2.6, 2.6, 2.62, 2.62, 2.62, 2.62]}, "guest_off_its_site_Å": 0.02, "largest_move_of_a_host_atom_Å": 0.13, "the_cell's_moment_μB": 2, "moment_on_the_guest_μB": 0.04, "highest_filled_orbital": {"eV": -0.32, "percent_on_the_guest": 1}, "lowest_empty_orbital": {"eV": 0.41, "percent_on_the_guest": 3}}, "-1": {"nearest_atoms_Å": {"Se": [2.6, 2.6, 2.61, 2.61, 2.61, 2.61]}, "guest_off_its_site_Å": 0.03, "largest_move_of_a_host_atom_Å": 0.12, "the_cell's_moment_μB": 3, "moment_on_the_guest_μB": 0.06, "highest_filled_orbital": {"eV": 0.11, "percent_on_the_guest": 3}, "lowest_empty_orbital": {"eV": 0.93, "percent_on_the_guest": 2}}, "-2": {"nearest_atoms_Å": {"Se": [2.6, 2.6, 2.6, 2.6, 2.6, 2.61]}, "guest_off_its_site_Å": 0.04, "largest_move_of_a_host_atom_Å": 0.12, "the_cell's_moment_μB": 2, "moment_on_the_guest_μB": 0.04, "highest_filled_orbital": {"eV": 0.55, "percent_on_the_guest": 2}, "lowest_empty_orbital": {"eV": 1.38, "percent_on_the_guest": 2}}, "-3": {"is_settled": false, "nearest_atoms_Å": {"Se": [2.58, 2.58, 2.6, 2.6, 2.6, 2.6]}, "guest_off_its_site_Å": 0.05, "largest_move_of_a_host_atom_Å": 0.13, "the_cell's_moment_μB": 1, "moment_on_the_guest_μB": 0.02, "highest_filled_orbital": {"eV": 0.95, "percent_on_the_guest": 2}, "lowest_empty_orbital": {"eV": 1.54, "percent_on_the_guest": 0}}}}, "DD-RSH-CAM": {"moments_and_shares": "Hirshfeld's and Voronoi's, in our DFT code", "nearest_atoms_of_the_replaced_atom_Å": {"Se": [2.51, 2.51, 2.52, 2.52, 2.52, 2.52]}, "by_charge": {"0": {"nearest_atoms_Å": {"Se": [2.6, 2.6, 2.62, 2.62, 2.62, 2.63]}, "guest_off_its_site_Å": 0.02, "largest_move_of_a_host_atom_Å": 0.13, "the_cell's_moment_μB": 2, "moment_on_the_guest_μB": 0.04, "highest_filled_orbital": {"eV": -0.3, "percent_on_the_guest": 1}, "lowest_empty_orbital": {"eV": 0.42, "percent_on_the_guest": 3}}, "-1": {"nearest_atoms_Å": {"Se": [2.6, 2.6, 2.61, 2.61, 2.61, 2.61]}, "guest_off_its_site_Å": 0.03, "largest_move_of_a_host_atom_Å": 0.12, "the_cell's_moment_μB": 3, "moment_on_the_guest_μB": 0.06, "highest_filled_orbital": {"eV": 0.1, "percent_on_the_guest": 3}, "lowest_empty_orbital": {"eV": 0.94, "percent_on_the_guest": 3}}, "-2": {"nearest_atoms_Å": {"Se": [2.6, 2.6, 2.6, 2.61, 2.61, 2.61]}, "guest_off_its_site_Å": 0.05, "largest_move_of_a_host_atom_Å": 0.12, "the_cell's_moment_μB": 2, "moment_on_the_guest_μB": 0.04, "highest_filled_orbital": {"eV": 0.51, "percent_on_the_guest": 2}, "lowest_empty_orbital": {"eV": 1.34, "percent_on_the_guest": 2}}, "-3": {"is_settled": false, "nearest_atoms_Å": {"Se": [2.58, 2.58, 2.6, 2.6, 2.6, 2.6]}, "guest_off_its_site_Å": 0.05, "largest_move_of_a_host_atom_Å": 0.13, "the_cell's_moment_μB": 1, "moment_on_the_guest_μB": 0.02, "highest_filled_orbital": {"eV": 0.88, "percent_on_the_guest": 2}, "lowest_empty_orbital": {"eV": 1.54, "percent_on_the_guest": 0}}}}}, "structure": {"host": {"relaxed_in": "r²SCAN+rVV10", "relaxed_by": "our DFT code", "cell": {"a": 3.305, "c": 13.093}, "sites": [["Mo", "2c", "1/3", "2/3", 0.25], ["Se", "4f", "1/3", "2/3", 0.6234]], "starting_structure": "a calculated one from the Materials Project"}, "defect_in_r²SCAN+rVV10": {"supercell_vectors_Å": [[9.916, 0.0, 0.0], [4.958, 8.588, 0.0], [0.0, 0.0, 13.093]], "the_16_nearest_atoms_from_the_guest_by_charge_Å": {"0": [["Se", -1.72, -0.99, 1.69], ["Se", -1.72, -1.0, -1.7], ["Se", 1.73, -1.02, 1.68], ["Se", 1.73, -1.02, -1.69], ["Se", -0.02, 2.01, -1.68], ["Se", -0.02, 2.02, 1.68], ["Mo", 3.33, -0.04, 0.0], ["Mo", 1.63, 2.92, 0.0], ["Mo", -3.35, -0.02, 0.0], ["Mo", -1.7, -2.9, 0.0], ["Mo", -1.66, 2.94, 0.0], ["Mo", 1.71, -2.91, 0.0], ["Se", 3.28, 1.9, 1.64], ["Se", 3.28, 1.9, -1.64], ["Se", 0.0, -3.8, 1.64], ["Se", -3.3, 1.9, -1.65]], "-1": [["Se", -1.73, -1.0, 1.69], ["Se", -1.72, -1.0, -1.69], ["Se", 1.71, -1.03, 1.69], ["Se", 1.71, -1.03, -1.7], ["Se", -0.03, 2.0, 1.7], ["Se", -0.03, 2.0, -1.7], ["Mo", 1.62, 2.91, 0.0], ["Mo", 3.34, -0.06, 0.0], ["Mo", -1.67, 2.92, 0.0], ["Mo", -3.37, -0.04, 0.0], ["Mo", 1.69, -2.92, 0.0], ["Mo", -1.72, -2.91, 0.0], ["Se", 3.27, 1.88, 1.64], ["Se", 3.27, 1.88, -1.64], ["Se", -3.31, 1.89, 1.64], ["Se", -3.31, 1.89, -1.64]], "-2": [["Se", -1.73, -1.01, -1.67], ["Se", -1.73, -1.01, 1.67], ["Se", -0.04, 2.0, 1.69], ["Se", 1.71, -1.04, 1.68], ["Se", 1.71, -1.04, -1.69], ["Se", -0.04, 2.0, -1.69], ["Mo", 1.6, 2.94, 0.0], ["Mo", 3.36, -0.1, 0.0], ["Mo", -1.71, 2.93, 0.0], ["Mo", 1.68, -2.96, 0.0], ["Mo", -3.41, -0.05, 0.0], ["Mo", -1.74, -2.94, 0.0], ["Se", 3.23, 1.86, 1.62], ["Se", 3.23, 1.86, -1.62], ["Se", -3.33, 1.88, 1.64], ["Se", -3.33, 1.88, -1.64]], "-3, not settled": [["Se", -0.03, 1.97, 1.68], ["Se", -0.03, 1.97, -1.69], ["Se", -1.73, -1.01, 1.66], ["Se", 1.71, -1.02, -1.68], ["Se", 1.71, -1.02, 1.68], ["Se", -1.73, -1.01, -1.67], ["Mo", 1.64, 2.91, 0.0], ["Mo", 3.35, -0.03, 0.0], ["Mo", -1.69, 2.92, -0.01], ["Mo", -3.4, -0.03, -0.01], ["Mo", 1.73, -2.93, 0.0], ["Mo", -1.75, -2.93, 0.0], ["Se", 3.28, 1.89, 1.64], ["Se", 3.28, 1.89, -1.64], ["Se", -0.01, -3.8, -1.63], ["Se", -0.01, -3.8, 1.63]]}}}, "notes": {"on all the methods": ["Charges from +2 to −4 were calculated, in a supercell of 54 atoms whose images lie 9.9 Å apart. There, at one mean-value k-point, away from Γ, VASP relaxed 53 defect structures with PBEsol, and then, with r²SCAN+rVV10, the best at each charge that the defect held. A relaxation stops, often at its first step in the second functional, once it is predicted to gain under 4 meV more in the first or 8 meV in the second (16 after its first step), and that gain is counted. One that runs out of steps may have up to 50 meV left. The size correction (after Kumagai and Oba) uses a static permittivity of 6.8 to 16.4 by axis. That correction takes the crystal as uniform, and served for the search's comparisons of sites, structures and spins in PBEsol and r²SCAN+rVV10, and for relaxation energies. For the formation energies and levels it was then replaced, in each functional and supercell, by a like correction for a Gaussian charge in a stack of dielectric slabs, one for each layer, with 0.6 Å of vacuum between them and the same overall permittivities. That includes a dipole across the nearest gap between layers, whose size was matched to the far atoms' potentials. None of the tests against measurements used the slabs. Of the structures in PBEsol, 24 began from random distortions, at charges of +1, 0, −1, −2, −3 and −4. Where PBEsol left other forms near the best there, the lowest few were relaxed in r²SCAN+rVV10 too. That stage found no clearly lower state that is counted.", "Only the nearest neighbours are listed, so longer bonds may be left out.", "Every value leaves out spin–orbit coupling, which in r²SCAN+rVV10 hardly changes the host's gap.", "The host was relaxed with its symmetry kept. On a coarser k-mesh that both codes took, VASP's gap with the supercell's PAW files differs from our DFT code's in HSE06 by −0.001 eV (−0.1%), and in DD-RSH-CAM by +0.014 eV (+1.0%).", "DD-RSH-CAM's share of exact exchange comes from the electronic permittivity in r²SCAN, and wasn't made self-consistent. Fitted to the screening in the random-phase approximation on r²SCAN's bands, its inverse range is 1.35 Å⁻¹.", "The search can still miss a lower structure. In 91 settled defects of a random sample, twelve further random starting structures at each charge that they held lowered the least energy at some Fermi level by over 0.1 eV in 11, in r²SCAN's first supercell. The median of those falls was 0.4 eV (17% of the gap), and the largest 1.9 eV. Counting unstable charges too, 27 of 424 states fell by over 0.1 eV. This record's values include no such further random structures.", "To scale any error here, 0.1 eV is 7.2% of this crystal's gap in HSE06. The tests and other runs of ours that the methods' notes cite mostly used earlier builds of the programs."], "on r²SCAN+rVV10": ["Aligned by the mean electrostatic potential, HSE06's valence-band top lies 0.24 eV below r²SCAN+rVV10's, and its conduction-band bottom 0.18 eV above r²SCAN+rVV10's, whose gap is 0.98 eV with the supercell's settings. Unless it is said below, a deep level stays put while those edges move, so its depth changes by that edge's shift.", "With r²SCAN+rVV10, VASP also relaxed the states that are stable or nearly so in a larger supercell, of 114 atoms whose images lie 14.4 Å apart, and corrected them likewise. That changed their energies by −0.02 eV at +1, −0.10 eV at 0, −0.17 eV at −1, −0.13 eV at −2, −0.18 eV at −3 and −0.30 eV at −4. In that cell they and the perfect crystal were last relaxed with four k-points in place of one, which by itself changed their energies by up to 0.03 eV, except that a state with a trapped or a widely spread carrier kept one, and takes that change from a state without it. The results include those changes, while the structures and the relaxation that follows a capture are the first cell's. Any other charge takes the change of the nearest one that was repeated. Counting from the valence-band top, the first cell alone gave (0/−1) at 0.41 eV; (−1/−2) at 0.86 eV; (−2/−3) at 1.32 eV. Not all of that is settled. A still larger cell might move the formation energy by up to as much again, either way.", "No positive state was found to be stable in the gap (though the crossing (+1/0) lies only 0.29 eV inside the valence band).", "At a charge of −2, with two unpaired electrons and 77% of the atoms' spin on four Mo, it has 6 Se at 2.62 Å, where Mo had 6 Se at 2.53 Å. At a charge of −1, with three unpaired electrons and 87% of the atoms' spin on six Mo, it has 6 Se at 2.62 Å, where Mo had 6 Se at 2.53 Å. At a charge of −3, with one unpaired electron and 61% of the atoms' spin on two Mo, it has 6 Se at 2.60 Å, where Mo had 6 Se at 2.53 Å. At a charge of 0, with two unpaired electrons and 81% of the atoms' spin on five Mo, it has 6 Se at 2.62 Å, where Mo had 6 Se at 2.53 Å.", "At a charge of −2 the defect can capture a hole from the valence-band top, which frees 0.90 eV. The atoms then move, by 1.1 amu^½ Å in mass-weighted distance, and give 0.06 eV to phonons, so the emission peaks at 0.85 eV. They relax too little within the cell for the phonons' energy to be told from noise, but by a classical estimate the band is 0.13 eV wide at half its height at 300 K. As it came, that energy is 26 meV, for a Huang–Rhys factor of 2.2, which is only for information. The two states' parabolas cross 3.2 eV up, which is the classical barrier to capture without light. Any error in HSE06's gap passes into these energies. With so little relaxation the barrier can't be told from noise either. In our tests of an earlier version of this method in GaN, emission peaks were 0.15 to 0.9 eV too low, or 4 to 26% of its gap.", "Each layer's mean position in its plane was held, since in a supercell one defect can make whole layers slide, as it couldn't in a large crystal. The spin isn't settled, since in the first supercell, with no unpaired electrons the charge of 0 lies only about 0.04 eV higher than with two; and with one unpaired electron the charge of −1 lies only about 0.05 eV higher than with three; and with no unpaired electrons the charge of −2 lies only about 0.09 eV higher than with two. No sure result came of the search for a distortion that traps a hole at a charge of −4, so a lower state at a charge of −3 may have been missed.", "At a charge of −3 the last electron lies on the host, is repelled by the defect, and is bound by less than the conduction-band bottom moves from r²SCAN to HSE06, so that charge isn't counted. Whether a charge more negative than −2 is stable isn't known, since that turns on an energy that this method can't give.", "These numbers aren't settled, and are only for information. With the Fermi level at the valence-band top, the formation energy came out at 6.05 eV at a charge of −3 and 7.62 eV at −4. Counted from the valence-band top, the runs put the level (−2/−3) at 1.27 eV.", "At a charge of +2 and +1, where it isn't stable, the last carriers may be the band's own, which only so small a cell holds near the defect.", "The chemical potentials rest on energies at 0 K in r²SCAN+rVV10, by our DFT code, of the elements, the host and any competing phases, each relaxed within its symmetry and searched for lower magnetic states in small cells. Those phases were picked from lists of known and predicted crystals by earlier calculations and learned potentials' estimates, so one may have been missed. Unmeasured cells that seem to be only the host with a little of the guest weren't counted.", "The formation energy depends only on the difference between the two chemical potentials, and other pairs may give the same."], "on HSE06": ["Our DFT code then relaxed the perfect cell and ten of the defect's structures in HSE06, on the same lattice but without dispersion forces. The perfect cell's atoms moved by up to 0.02 Å, which gained 0.16 eV, and the defect's structures were given the same moves beforehand. The valence-band top and the gap of 1.41 eV are HSE06's by our DFT code for the crystal's own cell, whose atoms were relaxed likewise, but on a k-mesh and with its symmetry kept. That widened the gap by 0.02 eV.", "A charge of −3 isn't counted, since in r²SCAN the last carrier at −3 lies on the host, and is repelled by the defect.", "At each structure's end our DFT code searched for a lower electronic state, with the net spin free. The atoms were held in that search, so it can miss a state that is lower only once they have moved. At a charge of +2 it found a state 0.11 eV lower, with a net moment of 0.0 μB, which isn't counted, since a carrier is in a band or a wide orbital there, which gains too much by exchange with itself in so small a cell. At a charge of −4 it found a state 0.05 eV lower, with a net moment of 2.0 μB, which isn't counted, since a carrier is in a band or a wide orbital there, which gains too much by exchange with itself in so small a cell.", "With r²SCAN+rVV10, VASP also relaxed the states that are stable or nearly so in a larger supercell, of 114 atoms whose images lie 14.4 Å apart, and corrected them likewise. That changed their energies by −0.02 eV at +1, −0.10 eV at 0, −0.17 eV at −1, −0.13 eV at −2, −0.18 eV at −3 and −0.30 eV at −4. In that cell they and the perfect crystal were last relaxed with four k-points in place of one, which by itself changed their energies by up to 0.03 eV, except that a state with a trapped or a widely spread carrier kept one, and takes that change from a state without it. HSE06 wasn't run in that cell, and its energies at those charges are given the same changes. Any other charge takes the change of the nearest one that was repeated.", "As the Fermi level rises through the gap, the defect's charge seems to go from 0 to −1, then −2, then −3. (0/−1) lies 0.23 eV above the valence-band top and 1.19 eV below the conduction-band bottom. (−1/−2) lies 0.84 eV above the valence-band top and 0.57 eV below the conduction-band bottom. (−2/−3) isn't settled, and came out 1.19 eV above the valence-band top and 0.22 eV below the conduction-band bottom. No positive state was found to be stable in the gap (though the crossing (+1/0) lies only 0.17 eV inside the valence band).", "Counting from the valence-band top, the study from r²SCAN+rVV10's energies, in HSE06's gap of 1.39 eV on r²SCAN's structure, has (0/−1) at 0.34 eV; (−1/−2) at 0.90 eV; (−2/−3) at 1.27 eV. Not all of that study's levels are settled.", "At a charge of −2, with two unpaired electrons and 75% of the atoms' spin on four Mo, it has 6 Se at 2.60 Å, where Mo had 6 Se at 2.51 Å. At a charge of −1, with three unpaired electrons and 81% of the atoms' spin on six Mo, it has 6 Se at 2.60 Å, where Mo had 6 Se at 2.51 Å. At a charge of −3, with one unpaired electron and 90% of the atoms' spin on six Mo, it has 6 Se at 2.59 Å, where Mo had 6 Se at 2.51 Å. At a charge of 0, with two unpaired electrons and 75% of the atoms' spin on four Mo, it has 6 Se at 2.61 Å, where Mo had 6 Se at 2.51 Å.", "The defect's own relaxation in HSE06 gained 0.02 eV at +2, 0.02 eV at +1, 0.02 eV at 0, 0.01 eV at −1, 0.01 eV at −2, 0.01 eV at −3 and 0.00 eV at −4.", "At a charge of −2 the defect can capture a hole from the valence-band top, which frees 0.84 eV. The atoms then move, by 0.9 amu^½ Å in mass-weighted distance, and give 0.05 eV to phonons, so the emission peaks at 0.79 eV. They relax too little within the cell for the phonons' energy to be told from noise, but by a classical estimate the band is 0.12 eV wide at half its height at 300 K. As it came, that energy is 28 meV, for a Huang–Rhys factor of 1.8, which is only for information. The two states' parabolas cross 3.2 eV up, which is the classical barrier to capture without light. Any error in HSE06's gap passes into these energies. With so little relaxation the barrier can't be told from noise either. This hybrid's light, as it's calculated here, wasn't checked against measurement.", "Each layer's mean position in its plane was held, since in a supercell one defect can make whole layers slide, as it couldn't in a large crystal. That near the conduction-band bottom, and at so high a charge, (−2/−3) may not lie in the gap at all, given the error of the correction for the cell's size. No sure result came of the search for a distortion that traps a hole at a charge of −4, so a lower state at a charge of −3 may have been missed."], "on DD-RSH-CAM": ["Our DFT code then relaxed the perfect cell and ten of the defect's structures in DD-RSH-CAM, on the same lattice but without dispersion forces. The perfect cell's atoms moved by up to 0.02 Å, which gained 0.14 eV, and the defect's structures were given the same moves beforehand. The valence-band top and the gap of 1.38 eV are DD-RSH-CAM's by our DFT code for the crystal's own cell, whose atoms were relaxed likewise, but on a k-mesh and with its symmetry kept. That widened the gap by 0.02 eV. DD-RSH-CAM's share of exact exchange falls from 100% at short range to 8% at long range, which is the inverse of the crystal's electronic permittivity, and is half way between at 0.4 Å. Where a band edge is made of d levels whose shell isn't full, DD-RSH-CAM's gap can be far too wide: by 1 to 3 eV in the monoxides from MnO to NiO (Liu et al., 2020, J. Phys.: Condens. Matter 32, 015502). In our tests it is 0.7 eV too wide in TiO₂, whose shell is empty, and in LiCoO₂, whose cobalt has no moment, it is 6.5 eV where HSE06 gives 4.2.", "A charge of −3 isn't counted, since in r²SCAN the last carrier at −3 lies on the host, and is repelled by the defect.", "At each structure's end our DFT code searched for a lower electronic state, with the net spin free. The atoms were held in that search, so it can miss a state that is lower only once they have moved. At a charge of +2 it found a state 0.08 eV lower, with a net moment of 0.0 μB, which isn't counted, since a carrier is in a band or a wide orbital there, which gains too much by exchange with itself in so small a cell. At a charge of −4 that search didn't finish.", "With r²SCAN+rVV10, VASP also relaxed the states that are stable or nearly so in a larger supercell, of 114 atoms whose images lie 14.4 Å apart, and corrected them likewise. That changed their energies by −0.02 eV at +1, −0.10 eV at 0, −0.17 eV at −1, −0.13 eV at −2, −0.18 eV at −3 and −0.30 eV at −4. In that cell they and the perfect crystal were last relaxed with four k-points in place of one, which by itself changed their energies by up to 0.03 eV, except that a state with a trapped or a widely spread carrier kept one, and takes that change from a state without it. DD-RSH-CAM wasn't run in that cell, and its energies at those charges are given the same changes. Any other charge takes the change of the nearest one that was repeated.", "As the Fermi level rises through the gap, the defect's charge seems to go from 0 to −1, then −2, then −3. (0/−1) lies 0.23 eV above the valence-band top and 1.15 eV below the conduction-band bottom. (−1/−2) lies 0.85 eV above the valence-band top and 0.53 eV below the conduction-band bottom. (−2/−3) isn't settled, and came out 1.18 eV above the valence-band top and 0.20 eV below the conduction-band bottom. No positive state was found to be stable in the gap (though the crossing (+1/0) lies only 0.16 eV inside the valence band).", "Counting from the valence-band top, the study from r²SCAN+rVV10's energies, in HSE06's gap of 1.4 eV, has (0/−1) at 0.34 eV; (−1/−2) at 0.90 eV; (−2/−3) at 1.27 eV. That puts (0/−1) 1.06 eV, (−1/−2) 0.49 eV and (−2/−3) 0.12 eV below HSE06's conduction-band bottom. Not all of that study's levels are settled.", "At a charge of −2, with two unpaired electrons and 74% of the atoms' spin on four Mo, it has 6 Se at 2.60 Å, where Mo had 6 Se at 2.51 Å. At a charge of −1, with three unpaired electrons and 82% of the atoms' spin on six Mo, it has 6 Se at 2.61 Å, where Mo had 6 Se at 2.51 Å. At a charge of −3, with one unpaired electron and 91% of the atoms' spin on six Mo, it has 6 Se at 2.59 Å, where Mo had 6 Se at 2.51 Å. At a charge of 0, with two unpaired electrons and 76% of the atoms' spin on four Mo, it has 6 Se at 2.62 Å, where Mo had 6 Se at 2.51 Å.", "The defect's own relaxation in DD-RSH-CAM gained 0.01 eV at +2, 0.02 eV at +1, 0.02 eV at 0, 0.01 eV at −1, 0.01 eV at −2, 0.02 eV at −3 and 0.00 eV at −4.", "At a charge of −2 the defect can capture a hole from the valence-band top, which frees 0.85 eV. The atoms then move, by 1.0 amu^½ Å in mass-weighted distance, and give 0.05 eV to phonons, so the emission peaks at 0.80 eV. They relax too little within the cell for the phonons' energy to be told from noise, but by a classical estimate the band is 0.12 eV wide at half its height at 300 K. As it came, that energy is 27 meV, for a Huang–Rhys factor of 1.8, which is only for information. The two states' parabolas cross 3.4 eV up, which is the classical barrier to capture without light. Any error in DD-RSH-CAM's gap passes into these energies. With so little relaxation the barrier can't be told from noise either. This hybrid's light, as it's calculated here, wasn't checked against measurement.", "Each layer's mean position in its plane was held, since in a supercell one defect can make whole layers slide, as it couldn't in a large crystal. That near the conduction-band bottom, and at so high a charge, (−2/−3) may not lie in the gap at all, given the error of the correction for the cell's size. No sure result came of the search for a distortion that traps a hole at a charge of −4, so a lower state at a charge of −3 may have been missed."]}, "run_times": ["HSE06 single point, with a search for lower states, in our DFT code, 2 runs (54 atoms): 701 to 709 s each on 8 vCPUs (Intel Xeon).", "HSE06 relaxation, with a search for lower states, in our DFT code, 11 runs (54 atoms): 465 to 2,525 s each on 8 vCPUs (AMD EPYC, Intel Xeon).", "HSE06 band edges of the host in our DFT code (6 atoms): 7 s on 16 vCPUs (AMD EPYC).", "HSE06 relaxation of the host's own cell in our DFT code (6 atoms): 10 s on 8 vCPUs (AMD EPYC).", "HSE06 band edges of the host in our DFT code (6 atoms): 25 s on 8 vCPUs (Intel Xeon).", "DD-RSH-CAM single point, with a search for lower states, in our DFT code, 2 runs (54 atoms): 930 to 1,775 s each on 8 vCPUs (Intel Xeon).", "DD-RSH-CAM relaxation, with a search for lower states, in our DFT code, 11 runs (54 atoms): 312 to 3,031 s each on 8 vCPUs (AMD EPYC, Intel Xeon).", "DD-RSH-CAM band edges of the host in our DFT code (6 atoms): 7 s on 16 vCPUs (AMD EPYC).", "DD-RSH-CAM relaxation of the host's own cell in our DFT code (6 atoms): 13 s on 8 vCPUs (AMD EPYC).", "DD-RSH-CAM band edges of the host in our DFT code (6 atoms): 30 s on 8 vCPUs (Intel Xeon).", "HSE06 single point of a reference in our DFT code, 2 runs (1 to 2 atoms): 11 to 17 s each on 8 vCPUs (AMD EPYC).", "r²SCAN+rVV10 single point, with a search for lower states, in our DFT code, 5 runs (54 atoms): 118 to 255 s each on 8 vCPUs (AMD EPYC).", "r²SCAN+rVV10 single point of a reference in our DFT code, 2 runs (1 to 2 atoms): 4 to 5 s each on 8 vCPUs (AMD EPYC, Intel Xeon)."]}